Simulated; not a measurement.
{"property": "binding of a point defect to a dislocation", "host": "AlP", "host_structure": "zinc-blende", "dislocation": "30° Shockley partial", "burgers_vector": "1/6⟨112⟩, 2.24 Å long", "line": "⟨110⟩", "glide_plane": "{111}", "core": "P core", "form": "glide set, with its core atoms paired along the line", "defect": "Al in place of P", "series": ["Substitutes for P, and its vacancy, at the 30° Shockley partial (P core) in AlP, by defect", "Al in place of P at the dislocations of AlP, by dislocation"], "definition": "The defect's energy in the perfect crystal less that at its best place found at the core, each over the same cell without it, so that a positive value means attraction. The defect is defined by the atoms added and removed, and may take any shape. The main value has the Fermi level at the middle of each method's own gap, and on each side the charge that HSE06 makes stable there, among those found. The cores' own bands keep their filling.", "cell": "A periodic cell of 576 atoms, 15.5 Å long along the line, has two straight dislocations of opposite sign, joined by a ribbon of intrinsic stacking fault. Each lies 19 Å from the nearest other, and the cell was strained to cancel its mean stress, except along the line. The two cores are chemically unlike, and can carry opposite charges, which shifts each one's electrostatic potential. One dislocation takes the defect.", "method": "Plane-wave PAW DFT in our DFT code, at 0 K, with no vibrations or spin–orbit coupling. Every run has a cutoff of 330 eV (the middle of its fade, and below the program's default for many elements) and Gaussian smearing of 0.01 eV. r²SCAN relaxed the structures, at its own lattice. The values in HSE06 and a dielectric-dependent r²SCAN hybrid (13.6% exact exchange, which is 1/ε∞ in r²SCAN) are single points on those. Each supercell's energy follows our DFT code's search for lower electronic states, magnetic ones included. The reference is a perfect supercell of 576 atoms with the same length along the line. Forces are under 0.02 eV/Å, at the k-point (¼, ¼, ¼). Charged cells have Kumagai and Oba's correction, with r²SCAN's static permittivity (a mean of 9.5), and the two cells are aligned by the potential at the atoms farthest from the cores. A charge counts only where our own test finds its carriers bound to the defect, and not spread through the cell or along a core. A carrier that only a hybrid's own relaxation would trap is missed.", "search": "At the core the learned potential PET-MAD made 62 relaxations, from unlike sites and from random leaps. At each charge of the main search another learned potential relaxed 42 starts. DFT relaxed 27 structures: the lowest of those and some sites picked for their strain or bonding, and at other charges its own lowest and some with a bond opened. The perfect crystal was searched likewise, with 24 in DFT.", "known_errors": "This kind of calculation missed its small check against measurements. In Si, r²SCAN binds neutral O 44% and neutral B 90% more strongly than measured, and neutral Au 53% more weakly, though measurements average over sites. A weaker check of sites, mostly against images of nitride alloys, passed with 9 of 10: in eight cases in GaN, AlN and diamond (four from one experiment) r²SCAN puts the solute on the observed side of the core, as its size alone would, and in GaN it picks the dislocation that gathers more Al, but not the one that gathers more Mg. Binding energies in other hosts, and the charge levels, are unchecked. In 15 repeats, a cell with 1.8 times the atoms changed r²SCAN's binding by 0.025 eV (3%) on average, and by up to 0.08 eV (20%) for a charged dopant in GaAs. In 5, a longer line changed it by 0.016 eV (1%) on average. In 29 random cases, two searches from different seeds, one twice as wide and neither with exchanges of atoms, gave main values within 0.05 eV in 25. For a vacancy and an interstitial in SiC they differed by 0.6 and 0.7 eV (19 and 66%). In 6 cases the energy at some charge differed by over 0.1 eV, so the other charges and the levels are less sure. On 67 bindings in 14 semiconductors, r²SCAN in VASP differed by 0.024 eV (2%) on average, and at most by 0.18 eV (43%), for Cu in InP. That leaves out five in which VASP ended in another spin state, and those in which it gave no value. In 58 tests of r²SCAN, PBEsol and RPBE on small cells, these settings gave forces within 0.5% of those at 600 eV with the default cores.", "doubts": ["Some of these results are doubtful; see the notes after them."], "charge": {"at_the_core": 0, "in_the_perfect_crystal": 0}, "binding_energy_eV": {"r²SCAN": 2.21, "HSE06": 2.21, "dielectric-dependent r²SCAN hybrid": 2.22}, "agreement": "All find attraction. They span 0.01 eV, or 0% of their mean size.", "by_charge": {"+3": {"r²SCAN at the core": "not calculated", "r²SCAN in the perfect crystal": "3 P + 3 Al at 2.53–2.76 Å, 1.0 μB"}, "+2": {"r²SCAN at the core": "changes the other dislocation's bonds, probably by passing carriers to it", "r²SCAN in the perfect crystal": "4 Al at 2.62–3.16 Å, 2.0 μB"}, "+1": {"r²SCAN at the core": "2 P + 3 Al at 2.35–2.78 Å, 1.0 μB, but not stable while the clean core is neutral, so the core itself may hold these carriers", "r²SCAN in the perfect crystal": "4 Al at 2.63 Å, 3.0 μB"}, "0": {"r²SCAN at the core": "2 P + 3 Al at 2.38–2.70 Å, 0.0 μB", "r²SCAN in the perfect crystal": "4 Al at 2.55 Å, 2.0 μB", "binding_eV": {"r²SCAN": 2.21, "HSE06": 2.21}}, "−1": {"r²SCAN at the core": "2 P + 3 Al at 2.40–2.86 Å, 1.0 μB", "r²SCAN in the perfect crystal": "4 Al at 2.46–2.50 Å, 1.0 μB", "binding_eV": {"r²SCAN": 2.46, "HSE06": 2.27}}, "−2": {"r²SCAN at the core": "2 P + 3 Al at 2.41–2.73 Å, 0.0 μB", "r²SCAN in the perfect crystal": "4 Al at 2.43 Å, 0.0 μB", "binding_eV": {"r²SCAN": 2.99, "HSE06": 2.8}}, "−3": {"r²SCAN at the core": "2 P + 3 Al at 2.45–2.66 Å, 1.0 μB, but not stable while the clean core is neutral, so the core itself may hold these carriers", "r²SCAN in the perfect crystal": "not calculated"}}, "charge_levels": {"about": "Transitions between the charges that count, in eV above the perfect crystal's valence edge, so with no shallow, hydrogen-like ones. HSE06 has only the charges that r²SCAN makes stable, or nearly so, in or near its gap, at the core or in the crystal. The core's are given only within the window in which the clean core stays neutral, as judged by the clean array's bands and by opening a bond to trap two carriers.", "r²SCAN": {"crystal's_gap": 1.92, "in_the_perfect_crystal": {"+3/+1": 0.08, "+1/0": 0.85, "0/−1": 1.35, "−1/−2": 1.88}, "window": [1.04, 1.38], "at_the_core": {"0/−1": 1.1, "−1/−2": 1.35}, "binding_eV_with_the_Fermi_level_at_the_window's_ends": [2.21, 2.49]}, "HSE06": {"crystal's_gap": 2.28, "in_the_perfect_crystal": {"+3/+1": 0.36, "+1/0": 1.14, "0/−1": 1.6, "−1/−2": 2.11}, "window": [1.08, 1.72], "at_the_core": {"0/−1": 1.54, "−1/−2": 1.57}, "binding_eV_with_the_Fermi_level_at_the_window's_ends": [2.16, 2.42]}}, "by_place": {"about": "r²SCAN's binding at each unlike place that it relaxed, with the charge 0 there and in the perfect crystal. It leaves out 1 where the defect didn't hold that charge or the other dislocation changed, which may be lower.", "columns": ["x from the core's middle (Å)", "y", "the clean site's volume (% over the crystal's)", "nearest atoms", "binding (eV)"], "rows": [[-0.6, -0.9, 1.4, "2 P + 3 Al at 2.38–2.70 Å, with 0 μB, for 2 in the crystal", 2.21], [0.1, -0.8, 0.6, "2 P + 3 Al at 2.38–2.71 Å, with 0 μB, for 2 in the crystal", 2.13], [0.0, -0.9, 1.4, "2 P + 3 Al at 2.37–2.92 Å, with 0 μB, for 2 in the crystal", 2.1], [-0.1, -0.4, 0.6, "1 P + 3 Al at 2.39–2.74 Å, with 0 μB, for 2 in the crystal", 2.02], [-1.8, 2.5, 6.1, "4 Al at 2.50–2.69 Å, with 0 μB, for 2 in the crystal", 0.98], [1.3, -4.1, -5.3, "4 Al + 1 P at 2.46–2.76 Å, with 0 μB, for 2 in the crystal", 0.09], [9.4, 9.0, 0.0, "4 Al at 2.51–2.58 Å", 0.03, "between the dislocations"]]}, "structures_in_r²SCAN": {"about": "Of the main states. Atoms are given in Å from the guest, with z along the line, and at the core y normal to {111}. The crystal's nearest neighbours are 2.37 Å apart. A Löwdin charge depends on its basis, and suits only a comparison of the two places.", "clean_core": {"period_ang": 7.75, "in_7.75_ang_of_line": {"rings_of_3_4_5_or_7_atoms": {"5": 3}, "atoms_without_their_four_usual_neighbours": {"P bonded to 3 Al and 1 P": 2}}, "shortest_and_longest_bonds_ang": {"Al–P": [2.32, 2.46], "P–P": [2.28, 2.28]}, "least_and_greatest_bond_angle_deg": [90, 125]}, "at_the_core": {"ang_from_the_core's_middle": 1.0, "side": "the extra half-plane's (compressed)", "clean_site's_Voronoi_volume_percent_over_the_crystal's": 1.4, "clean_site's_neighbours": {"Al": 3, "P": 1}, "electron's_potential_energy_at_the_clean_site_over_the_far_atoms'_eV": -0.97, "nearest_atoms": "2 P + 3 Al at 2.38–2.70 Å", "ang_off_its_site": 0.6, "host_atoms_that_moved_over_0.3_bonds": 0, "Lowdin_charge_e": -0.01, "moment_added_to_the_cell_muB": 0.0, "atoms": ["Al 0.00 0.00 0.00", "P 0.35 0.15 -2.35", "Al 0.24 -2.25 1.11", "P -2.64 0.30 -0.29", "Al -1.58 1.34 1.69", "Al 2.23 1.25 0.85", "Al -1.71 1.18 -2.33", "Al 0.33 -2.18 -2.61", "P 1.48 -3.05 -0.76", "P 3.47 0.34 -1.00", "Al -2.95 -2.10 -0.45", "P -1.96 -2.99 1.45", "Al 2.38 1.15 -2.97", "P 2.11 3.56 0.45", "P -1.38 3.51 -1.88", "P -1.90 -2.89 -2.44", "Al 3.60 -2.06 -0.90"]}, "in_the_perfect_crystal": {"nearest_atoms": "4 Al at 2.55 Å", "ang_off_its_site": 0.0, "host_atoms_that_moved_over_0.3_bonds": 0, "Lowdin_charge_e": -0.16, "moment_added_to_the_cell_muB": 2.0, "guest's_Hirshfeld_moment_muB": 0.59, "relaxation_volume_from_the_cell's_pressure_ang3": 12.0, "atoms": ["Al 0.00 0.00 0.00", "Al 2.44 0.74 0.00", "Al -1.27 0.90 -2.01", "Al -1.28 0.90 2.01", "Al 0.11 -2.55 0.00", "P 2.24 3.13 0.00", "P -0.02 0.01 -3.85", "P -2.21 -3.16 0.00", "P -0.02 0.01 3.85", "P 1.16 -3.22 -1.98", "P -1.15 3.24 1.96", "P -3.44 0.00 -1.96", "P 3.43 -0.02 1.99", "P -1.15 3.25 -1.96", "P 3.43 -0.02 -1.99", "P 1.16 -3.23 1.99", "P -3.45 0.00 1.96"]}}, "notes_on_the_results": {"doubts": ["At the main charge, a state 0.06 eV lower in r²SCAN was set aside, as the other dislocation's bonds had changed in it.", "In r²SCAN the clean cell would itself take up charge at that Fermi level, so the neutral line isn't the true reference there."]}, "run_times": ["r²SCAN relaxation of the host alone in the dipole's cell, with a search for lower electronic states, in our DFT code (576 atoms): 26 s on one H100.", "a search of a defect's sites and shapes, with the learned potential PET-MAD, 2 runs (576 atoms): 290 to 418 s each on 16 vCPUs (AMD EPYC 9755).", "r²SCAN relaxation of the defect in the dipole's cell, with a search for lower electronic states, in our DFT code, 27 runs (576 atoms): 25 to 248 s each on one H100.", "relaxations with a learned potential, and not DFT, 12 runs (576 atoms): 3 to 7 s each on one shared H100.", "r²SCAN relaxation of the host after the guest has left, in the dipole's cell, with a search for lower electronic states, in our DFT code, 8 runs (576 atoms): 26 to 49 s each on one H100.", "HSE06 single point of the defect in the dipole's cell, with a search for lower electronic states, in our DFT code, 5 runs (576 atoms): 45 to 57 s each on one H100.", "HSE06 single point of the host alone in the dipole's cell, with a search for lower electronic states, in our DFT code (576 atoms): 45 s on one H100.", "r²SCAN relaxation of carriers that the clean core traps, in the dipole's cell, with a search for lower electronic states, in our DFT code, 2 runs (576 atoms): 28 to 35 s each on one H100.", "HSE06 single point of carriers that the clean core traps, in the dipole's cell, with a search for lower electronic states, in our DFT code (576 atoms): 48 s on one H100.", "dielectric-dependent r²SCAN hybrid single point of the defect in the dipole's cell, with a search for lower electronic states, in our DFT code (576 atoms): 64 s on one H100.", "dielectric-dependent r²SCAN hybrid single point of the host alone in the dipole's cell, with a search for lower electronic states, in our DFT code (576 atoms): 65 s on one H100.", "r²SCAN relaxation of the host alone in the perfect supercell, with a search for lower electronic states, in our DFT code (576 atoms): 24 s on one H100.", "r²SCAN relaxation of the defect in the perfect supercell, with a search for lower electronic states, in our DFT code, 24 runs (576 atoms): 28 to 294 s each on one H100.", "HSE06 single point of the defect in the perfect supercell, with a search for lower electronic states, in our DFT code, 6 runs (576 atoms): 45 to 60 s each on one H100.", "HSE06 single point of the host alone in the perfect supercell, with a search for lower electronic states, in our DFT code (576 atoms): 44 s on one H100.", "dielectric-dependent r²SCAN hybrid single point of the defect in the perfect supercell, with a search for lower electronic states, in our DFT code (576 atoms): 72 s on one H100.", "dielectric-dependent r²SCAN hybrid single point of the host alone in the perfect supercell, with a search for lower electronic states, in our DFT code (576 atoms): 68 s on one H100."]}